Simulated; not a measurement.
{"formula": "TaV2C2", "space_group": "R-3m", "property": "electric field gradients and quadrupole couplings", "method": {"name": "r²SCAN", "program": "dft", "known_error": "In our tests on 74 crystals, 83 quadrupole couplings of various elements lay typically 10% from the measured ones, and within 25% four times in five, though small ones can be far off."}, "notes": ["The gradients are for atoms at rest. Vzz is the tensor's principal value of largest size. A coupling is the size of eQVzz/h, for the isotope's tabulated quadrupole moment Q (Stone, IAEA, INDC(NDS)-0833, 2021).", "Spin–orbit coupling is left out, which can move the gradients at and beside Ta. In our tests it moved some heavy elements' by next to nothing, and Bi's in Bi₂Se₃ by over half."], "caution": "Some of these results are doubtful; see the notes after them.", "values": {"sites": {"Ta": {"Vzz_1e21_V_per_m2": -3.29, "asymmetry": 0.0, "isotope": "181Ta", "quadrupole_coupling_size_MHz": 252, "highest_NQR_line_MHz": 54.1}, "V": {"Vzz_1e21_V_per_m2": -1.36, "asymmetry": 0.0, "Vzz_axis": "along c", "isotope": "51V", "quadrupole_coupling_size_MHz": 1.71, "highest_NQR_line_MHz": 0.366}, "C": {"Vzz_1e21_V_per_m2": 0.25, "asymmetry": 0.0}}}, "structure": {"cell": {"a": 3.02, "c": 21.026}, "sites": [["Ta", "3a", 0, 0, 0], ["V", "6c", 0, 0, 0.2195], ["C", "6c", 0, 0, 0.3985]], "relaxed_in": "r²SCAN", "starting_structure": "a calculated one from the Alexandria database"}, "ground_state": {"method": "r²SCAN", "program": "dft", "energy_above_hull_meV_per_atom": 66, "magnetic_order": "none"}, "notes_on_the_results": {"notes": ["By Löwdin's projections, V's d orbitals hold 3.83 electrons, and dxy + dx²−y² − (dxz + dyz)/2 − dz² is −0.10, with z along the axis of Vzz. These counts move charge from anions to cations, so they compare only between sites with like neighbours, and to about 0.03 electron. A positive imbalance makes Vzz more positive, but uneven p orbitals, which aren't counted, often outweigh it.", "At Ta and C, a coarser mesh of k-points may change the gradient by up to a quarter, or by 0.04 × 10²¹ V/m² where it is small."]}, "run_times": {"this_property": ["r²SCAN single point with electric field gradients (5 atoms, 7,744 k-points): 8 s on 16 vCPUs (AMD EPYC).", "r²SCAN single point with electric field gradients (5 atoms, 3,888 k-points): 15 s on 4 vCPUs (AMD EPYC).", "r²SCAN single point (5 atoms, 2,000 k-points): 8 s on 4 vCPUs (AMD EPYC).", "Together these used 3.7 vCPU-minutes."]}}